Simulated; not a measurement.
{"material": "amorphous Si₀.₉Hf₀.₁O₂ on GaP", "family": "amorphous insulators on silicon, germanium and other cubic channels", "design": {"channel": "GaP", "host": "Si", "guest": "Hf", "share": 0.1, "nitrogen": 0}, "what": "one cell of amorphous Si₀.₉Hf₀.₁O₂", "formula": "Hf4O76Si34", "method": "Quenched from the melt with the learned potential PET-MAD, which also gave the vibrations, and relaxed with its cell in r²SCAN (our DFT code). The gap with vibrations is from one snapshot, so its difference from the gap at rest is noisy. A gap is at Γ. It passes over one filled level for every 20 anions, and up to as many empty ones that are spread over fewer than ten atoms. The optical permittivity is from r²SCAN in VASP.", "check_against_measurements": {"summary": "This method failed its check, against internal photoemission from one group on 12 channels and photoemission from seven groups on silicon. Between channels, a change in the insulator's conduction edge over the channel's valence edge was 0.68 eV off (root mean square), where 0.5 was allowed and predicting no change gives 0.70. A change of insulator was 0.69 eV off for electrons, against 0.64, and 0.87 for holes, against 0.92. Without silica, both were about twice as far off as predicting no change. Against internal photoemission, the conduction edges of insulators other than silica lay 0.5 eV too low on silicon, on average, and 0.5 eV too high on germanium. Barriers for holes were 0.7 eV too high on average, and Al₂O₃'s and HfO₂'s on silicon 0.9 to 2.3 eV too high. Nine of the alloy channels weren't compared, SiGe among them. The channel's gap, which the barrier for electrons subtracts, is unchecked, as are the density, the permittivity and the bonds.", "properties": {}}, "caveats": ["By our own rule, a cell is partly crystallised if its cations' strongest Bragg peak is over half a perfect crystal's. Glassy ones have 0.15 to 0.4 of it, and some lie between.", "The hybrid's gaps of these glasses can miss those of real films by about 2 eV either way. Silica's is 9.9 eV against a measured 8.9 (Afanas'ev and Stesmans, 2000)."], "quench_ps": 13.8, "partly_crystallised": false, "density_g_cm3": 2.976, "optical_permittivity_zz": 2.368, "gap_ev": {"r2scan": 5.669, "hse06": 6.816, "dielectric_dependent_pbe0": 9.353, "dielectric_dependent_pbe0_with_vibrations": 9.109}, "cations": {"Hf": {"anions_around": 5.75, "median_bond_angstrom": 2.044}, "Si": {"anions_around": 4.0, "median_bond_angstrom": 1.623}}, "largest_force_left_ev_angstrom": 0.038, "structure_from_learned_potential": {"lattice_angstrom": [[11.798, 0.0, 0.0], [0.0, 11.798, 0.0], [0.0, 0.0, 11.798]], "sites_fractional": [["O", 0.7986, 0.6619, 0.4208], ["O", 0.8845, 0.2769, 0.4479], ["O", 0.9852, 0.6221, 0.9597], ["Si", 0.5331, 0.7965, 0.3545], ["Si", 0.1199, 0.1025, 0.8055], ["O", 0.1554, 0.5998, 0.5787], ["O", 0.7992, 0.1779, 0.2714], ["Si", 0.1496, 0.8619, 0.2198], ["Si", 0.9268, 0.9659, 0.5191], ["O", 0.4121, 0.3362, 0.1346], ["Si", 0.0012, 0.5142, 0.8743], ["O", 0.1697, 0.1031, 0.4626], ["O", 0.8586, 0.7726, 0.0729], ["Si", 0.169, 0.1825, 0.5772], ["Si", 0.4652, 0.8309, 0.9273], ["Si", 0.6694, 0.4797, 0.1582], ["Si", 0.6603, 0.7206, 0.8343], ["O", 0.0549, 0.9193, 0.5125], ["Si", 0.123, 0.6397, 0.7044], ["O", 0.5403, 0.2341, 0.6108], ["O", 0.2698, 0.2748, 0.5728], ["O", 0.4238, 0.8464, 0.4172], ["Si", 0.5362, 0.4927, 0.7867], ["Si", 0.2698, 0.0861, 0.1684], ["O", 0.0142, 0.8685, 0.2051], ["O", 0.4082, 0.8663, 0.0477], ["O", 0.1085, 0.4294, 0.8934], ["Hf", 0.4541, 0.5179, 0.3354], ["O", 0.8955, 0.0535, 0.418], ["Si", 0.9349, 0.1646, 0.6745], ["O", 0.5582, 0.0135, 0.07], ["O", 0.2176, 0.2019, 0.2307], ["O", 0.6822, 0.1788, 0.0899], ["O", 0.4412, 0.4718, 0.6867], ["O", 0.1273, 0.9738, 0.8495], ["Si", 0.9768, 0.3651, 0.3948], ["Si", 0.5843, 0.1175, 0.5508], ["O", 0.1833, 0.7277, 0.1904], ["O", 0.7551, 0.278, 0.9052], ["O", 0.8441, 0.858, 0.5125], ["O", 0.959, 0.8326, 0.8845], ["O", 0.679, 0.3584, 0.222], ["O", 0.6935, 0.1413, 0.4694], ["Si", 0.8041, 0.378, 0.9778], ["O", 0.0321, 0.303, 0.2854], ["O", 0.4819, 0.4971, 0.9145], ["O", 0.664, 0.83, 0.7482], ["O", 0.1918, 0.898, 0.3459], ["O", 0.19, 0.9747, 0.1468], ["O", 0.3793, 0.7435, 0.8677], ["Si", 0.601, 0.1216, 0.9976], ["Si", 0.1743, 0.9645, 0.4646], ["O", 0.3867, 0.0263, 0.2181], ["O", 0.4912, 0.9357, 0.8405], ["O", 0.5835, 0.7605, 0.9428], ["O", 0.8911, 0.4391, 0.8939], ["O", 0.188, 0.1004, 0.6866], ["O", 0.3116, 0.1384, 0.0481], ["O", 0.1067, 0.2924, 0.0669], ["Hf", 0.6767, 0.2296, 0.7699], ["Si", 0.9069, 0.7858, 0.1995], ["O", 0.7103, 0.4699, 0.0273], ["Hf", 0.4174, 0.3604, 0.5663], ["O", 0.4986, 0.2128, 0.9659], ["O", 0.0374, 0.2245, 0.5994], ["O", 0.1701, 0.776, 0.9309], ["O", 0.8999, 0.4716, 0.3576], ["O", 0.6047, 0.6124, 0.7709], ["O", 0.2813, 0.9374, 0.5459], ["O", 0.1761, 0.2033, 0.8779], ["O", 0.7428, 0.5704, 0.2282], ["O", 0.5247, 0.6604, 0.365], ["Si", 0.2014, 0.5931, 0.2324], ["Si", 0.7565, 0.2562, 0.1705], ["Si", 0.8155, 0.1642, 0.4055], ["Si", 0.5687, 0.9264, 0.7255], ["O", 0.8163, 0.2298, 0.6782], ["O", 0.5091, 0.396, 0.4311], ["Si", 0.4711, 0.9419, 0.1458], ["Si", 0.1772, 0.5196, 0.4698], ["O", 0.3117, 0.4814, 0.4582], ["Si", 0.3858, 0.2515, 0.0309], ["O", 0.4797, 0.8799, 0.6314], ["Si", 0.8468, 0.5874, 0.3156], ["O", 0.8119, 0.8365, 0.2845], ["O", 0.1665, 0.4561, 0.1962], ["O", 0.3375, 0.5709, 0.22], ["Si", 0.4154, 0.9308, 0.5231], ["O", 0.9891, 0.1445, 0.7991], ["O", 0.2267, 0.61, 0.7891], ["Si", 0.0889, 0.843, 0.8428], ["O", 0.8541, 0.3205, 0.0952], ["O", 0.6182, 0.3858, 0.7724], ["O", 0.1561, 0.601, 0.3613], ["O", 0.6446, 0.8332, 0.4252], ["O", 0.5372, 0.5191, 0.1704], ["O", 0.7863, 0.6907, 0.8777], ["O", 0.0837, 0.4162, 0.468], ["Si", 0.8966, 0.7289, 0.9489], ["O", 0.9417, 0.6608, 0.2477], ["O", 0.0136, 0.5662, 0.7474], ["O", 0.651, 0.0942, 0.8753], ["Si", 0.1362, 0.316, 0.1984], ["Si", 0.2637, 0.6795, 0.902], ["Hf", 0.3995, 0.4915, 0.0558], ["O", 0.3046, 0.348, 0.962], ["O", 0.0992, 0.776, 0.7203], ["O", 0.2764, 0.5946, 0.0073], ["Si", 0.7755, 0.7976, 0.412], ["O", 0.9093, 0.0349, 0.6342], ["O", 0.6226, 0.0425, 0.6647], ["O", 0.4793, 0.0511, 0.4915], ["O", 0.5341, 0.8526, 0.2292], ["Si", 0.1668, 0.3193, 0.9471]]}, "structure_after_r2scan": {"lattice_angstrom": [[12.017, 0.116, 0.306], [0.116, 11.061, -0.235], [0.306, -0.235, 12.125]], "sites_fractional": [["O", 0.8228, 0.6642, 0.4128], ["O", 0.8759, 0.3009, 0.4602], ["O", 0.9673, 0.6261, 0.9528], ["Si", 0.5322, 0.7598, 0.3545], ["Si", 0.13, 0.112, 0.8017], ["O", 0.1672, 0.5861, 0.5799], ["O", 0.7792, 0.2045, 0.2954], ["Si", 0.1413, 0.8675, 0.2125], ["Si", 0.9229, 0.9734, 0.5193], ["O", 0.4243, 0.3505, 0.1516], ["Si", 0.013, 0.5045, 0.8847], ["O", 0.1626, 0.1155, 0.4652], ["O", 0.8497, 0.7961, 0.0694], ["Si", 0.1607, 0.2003, 0.579], ["Si", 0.459, 0.8346, 0.9267], ["Si", 0.673, 0.5077, 0.1454], ["Si", 0.6589, 0.7191, 0.8238], ["O", 0.0483, 0.9177, 0.499], ["Si", 0.1331, 0.6222, 0.7063], ["O", 0.4877, 0.2304, 0.5935], ["O", 0.2485, 0.3063, 0.5752], ["O", 0.4277, 0.8053, 0.4346], ["Si", 0.5386, 0.4817, 0.7712], ["Si", 0.2792, 0.0789, 0.1733], ["O", 0.0098, 0.8855, 0.1957], ["O", 0.4091, 0.8535, 0.0535], ["O", 0.1277, 0.4432, 0.9262], ["Hf", 0.4489, 0.4708, 0.3006], ["O", 0.8906, 0.0711, 0.4293], ["Si", 0.9411, 0.1732, 0.6878], ["O", 0.5646, 0.9926, 0.0855], ["O", 0.2293, 0.2032, 0.2387], ["O", 0.6991, 0.1537, 0.1092], ["O", 0.454, 0.4839, 0.6707], ["O", 0.1375, 0.9755, 0.8391], ["Si", 0.9713, 0.3675, 0.3858], ["Si", 0.5681, 0.1201, 0.5544], ["O", 0.1727, 0.7251, 0.183], ["O", 0.7383, 0.2912, 0.9261], ["O", 0.8274, 0.8733, 0.5104], ["O", 0.9573, 0.8498, 0.8857], ["O", 0.6619, 0.3747, 0.201], ["O", 0.687, 0.1564, 0.4934], ["Si", 0.8186, 0.3771, 0.9897], ["O", 0.0305, 0.2792, 0.2884], ["O", 0.4806, 0.4972, 0.8961], ["O", 0.6431, 0.8278, 0.7369], ["O", 0.1842, 0.9086, 0.333], ["O", 0.1952, 0.9736, 0.1378], ["O", 0.3713, 0.759, 0.858], ["Si", 0.6179, 0.1026, 0.0184], ["Si", 0.1688, 0.968, 0.4567], ["O", 0.3856, 0.0129, 0.2272], ["O", 0.4836, 0.9513, 0.8507], ["O", 0.573, 0.7536, 0.9295], ["O", 0.9211, 0.4041, 0.9054], ["O", 0.189, 0.113, 0.6796], ["O", 0.3326, 0.1318, 0.06], ["O", 0.1203, 0.278, 0.0762], ["Hf", 0.6864, 0.2098, 0.7958], ["Si", 0.9021, 0.8022, 0.1898], ["O", 0.7475, 0.5002, 0.0303], ["Hf", 0.4023, 0.3734, 0.552], ["O", 0.5222, 0.2089, 0.9939], ["O", 0.0306, 0.2424, 0.6082], ["O", 0.1584, 0.7707, 0.9257], ["O", 0.9014, 0.4624, 0.318], ["O", 0.6284, 0.5917, 0.7643], ["O", 0.2766, 0.9365, 0.5266], ["O", 0.1936, 0.2076, 0.8782], ["O", 0.736, 0.5917, 0.2324], ["O", 0.5252, 0.6151, 0.3488], ["Si", 0.2022, 0.5959, 0.2376], ["Si", 0.751, 0.2602, 0.1805], ["Si", 0.8037, 0.1838, 0.4225], ["Si", 0.5465, 0.9309, 0.7283], ["O", 0.8208, 0.2361, 0.7044], ["O", 0.4952, 0.3658, 0.4122], ["Si", 0.4725, 0.92, 0.1553], ["Si", 0.1767, 0.5215, 0.4582], ["O", 0.3054, 0.4713, 0.4283], ["Si", 0.4043, 0.2513, 0.0521], ["O", 0.4523, 0.8877, 0.6449], ["Si", 0.8508, 0.5915, 0.2966], ["O", 0.8129, 0.8525, 0.2868], ["O", 0.1585, 0.4545, 0.2103], ["O", 0.3349, 0.5718, 0.2119], ["Si", 0.4104, 0.916, 0.5233], ["O", 0.0008, 0.1573, 0.8037], ["O", 0.2383, 0.6014, 0.7824], ["Si", 0.0856, 0.8434, 0.8405], ["O", 0.8534, 0.315, 0.1045], ["O", 0.5981, 0.3497, 0.7624], ["O", 0.1601, 0.6218, 0.3659], ["O", 0.6415, 0.8062, 0.4159], ["O", 0.5452, 0.5485, 0.1331], ["O", 0.7824, 0.7149, 0.8699], ["O", 0.0726, 0.4282, 0.451], ["Si", 0.886, 0.7454, 0.9448], ["O", 0.9391, 0.6654, 0.221], ["O", 0.0348, 0.5364, 0.756], ["O", 0.6723, 0.068, 0.8981], ["Si", 0.1357, 0.3072, 0.2065], ["Si", 0.2642, 0.6819, 0.8927], ["Hf", 0.4104, 0.5098, 0.0427], ["O", 0.3202, 0.3464, 0.9856], ["O", 0.0957, 0.7651, 0.7225], ["O", 0.2867, 0.6073, 0.9997], ["Si", 0.7749, 0.8018, 0.4077], ["O", 0.9181, 0.0362, 0.6411], ["O", 0.6003, 0.0575, 0.6765], ["O", 0.4942, 0.0246, 0.4851], ["O", 0.5243, 0.8239, 0.2359], ["Si", 0.1845, 0.3202, 0.9646]]}, "run_times": ["r²SCAN and HSE06 on the channel's crystal in our DFT code (8 atoms): 15 s on 16 vCPUs (AMD EPYC).", "melt, quench and vibrations of the glass with PET-MAD, 6 runs (114 atoms): 2,569 to 2,647 s each on 4 vCPUs (AMD EPYC).", "r²SCAN relaxation of the glass in our DFT code, 6 runs (114 atoms): 123 to 323 s each on 16 vCPUs (AMD EPYC, Intel Xeon).", "levels of the glass in our DFT code, once with HSE06 and twice with dielectric-dependent PBE0, 6 runs (114 atoms): 223 to 369 s each on 16 vCPUs (AMD EPYC, Intel Xeon).", "melt and quench of the insulator on the channel with PET-MAD, 10 runs (232 atoms): 702 to 1,213 s each on 16 vCPUs (Intel Xeon).", "r²SCAN relaxation of the stack in our DFT code, 10 runs (232 atoms): 145 to 321 s each on 16 vCPUs (AMD EPYC, Intel Xeon)."]}